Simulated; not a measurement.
{"material": "amorphous Nb₀.₇Si₀.₃O₂.₃₅ on SiGe", "family": "amorphous insulators on silicon, germanium and other cubic channels", "design": {"channel": "SiGe", "host": "Nb", "guest": "Si", "share": 0.3, "nitrogen": 0}, "what": "one cell of amorphous Nb₀.₇Si₀.₃O₂.₃₅", "formula": "Nb22O73Si9", "method": "Quenched from the melt with the learned potential PET-MAD, which also gave the vibrations, and relaxed with its cell in r²SCAN (our DFT code). The gap with vibrations is from one snapshot, so its difference from the gap at rest is noisy. A gap is at Γ. It passes over one filled level for every 20 anions, and up to as many empty ones that are spread over fewer than ten atoms. The number of empty levels that are passed over is 1 in r²SCAN, 0 in HSE06, and in dielectric-dependent PBE0 0 at rest and 1 in the snapshot. So those four gaps may not all end on the same level. With no empty level passed over in each, and the same filled ones, the gaps would be 3.56, 4.61, 5.72 and 5.65 eV. Our DFT code is version 0.2.0, and VASP is version 6.6.1, in our patched build r10. PET-MAD gives forces in two ways, as the gradient of its energy and by a quicker direct prediction, which needn't agree with it. This cell was quenched with the gradient, and the glasses in the method's own check against measurements with the direct forces. The optical permittivity is from r²SCAN in VASP.", "check_against_measurements": {"summary": "This method failed its check, against internal photoemission from one group on 12 channels and photoemission from seven groups on silicon. Between channels, a change in the insulator's conduction edge over the channel's valence edge was 0.68 eV off (root mean square), where 0.5 was allowed and predicting no change gives 0.70. A change of insulator was 0.69 eV off for electrons, against 0.64, and 0.87 for holes, against 0.92. Without silica, both were about twice as far off as predicting no change. Against internal photoemission, the conduction edges of insulators other than silica lay 0.5 eV too low on silicon, on average, and 0.5 eV too high on germanium. Barriers for holes were 0.7 eV too high on average, and Al₂O₃'s and HfO₂'s on silicon 0.9 to 2.3 eV too high. Nine of the alloy channels weren't compared, SiGe among them. The channel's gap, which the barrier for electrons subtracts, is unchecked, as are the density, the permittivity and the bonds.", "properties": {}}, "caveats": ["By our own rule, a cell is partly crystallised if its cations' strongest Bragg peak is over half a perfect crystal's. Glassy ones have 0.15 to 0.4 of it, and some lie between.", "The hybrid's gaps of these glasses can miss those of real films by about 2 eV either way. Silica's is 9.9 eV against a measured 8.9 (Afanas'ev and Stesmans, 2000)."], "quench_ps": 13.8, "partly_crystallised": false, "density_g_cm3": 3.395, "optical_permittivity_zz": 3.482, "gap_ev": {"r2scan": 3.72, "hse06": 4.611, "dielectric_dependent_pbe0": 5.721, "dielectric_dependent_pbe0_with_vibrations": 5.774}, "cations": {"Nb": {"anions_around": 5.273, "median_bond_angstrom": 1.934}, "Si": {"anions_around": 4.0, "median_bond_angstrom": 1.617}}, "largest_force_left_ev_angstrom": 0.042, "structure_from_learned_potential": {"lattice_angstrom": [[11.971, 0.0, 0.0], [0.0, 11.971, 0.0], [0.0, 0.0, 11.971]], "sites_fractional": [["Nb", 0.6608, 0.8523, 0.4325], ["Nb", 0.1575, 0.6515, 0.3871], ["O", 0.3127, 0.9888, 0.4554], ["O", 0.4534, 0.9228, 0.905], ["O", 0.9329, 0.1022, 0.3318], ["O", 0.6792, 0.565, 0.6939], ["O", 0.8329, 0.7537, 0.9511], ["Si", 0.1915, 0.9394, 0.4205], ["O", 0.6057, 0.7287, 0.9322], ["O", 0.2272, 0.4427, 0.2171], ["Nb", 0.3563, 0.2347, 0.6407], ["O", 0.8394, 0.4065, 0.7075], ["O", 0.4076, 0.5375, 0.1333], ["O", 0.0553, 0.2471, 0.7077], ["Nb", 0.7578, 0.0474, 0.8242], ["Nb", 0.1493, 0.0776, 0.0075], ["O", 0.281, 0.3306, 0.7439], ["O", 0.0122, 0.8185, 0.6522], ["O", 0.2471, 0.9863, 0.9261], ["O", 0.6969, 0.3292, 0.5632], ["O", 0.859, 0.1679, 0.791], ["Nb", 0.042, 0.6634, 0.6575], ["Si", 0.0667, 0.9412, 0.6391], ["O", 0.2658, 0.5476, 0.836], ["Si", 0.9479, 0.1675, 0.6898], ["O", 0.2312, 0.2272, 0.3056], ["O", 0.8952, 0.6174, 0.6967], ["Si", 0.4342, 0.0389, 0.4295], ["O", 0.5443, 0.0467, 0.1028], ["O", 0.8646, 0.9591, 0.8794], ["O", 0.6131, 0.5001, 0.0351], ["O", 0.1798, 0.9398, 0.7112], ["O", 0.026, 0.968, 0.0258], ["O", 0.0773, 0.1606, 0.1411], ["Nb", 0.3188, 0.9472, 0.7867], ["O", 0.5289, 0.9466, 0.4253], ["Nb", 0.5329, 0.4509, 0.1522], ["Si", 0.8007, 0.5322, 0.7409], ["O", 0.1958, 0.805, 0.4129], ["O", 0.673, 0.1089, 0.6828], ["O", 0.6777, 0.1422, 0.4402], ["O", 0.0783, 0.6723, 0.832], ["Si", 0.2773, 0.5594, 0.1713], ["Nb", 0.2755, 0.3737, 0.3624], ["O", 0.7977, 0.2894, 0.3153], ["O", 0.2103, 0.6734, 0.6381], ["O", 0.4175, 0.3907, 0.3294], ["Nb", 0.3283, 0.6444, 0.7336], ["O", 0.6191, 0.5131, 0.2638], ["O", 0.0322, 0.3014, 0.3507], ["O", 0.0432, 0.6416, 0.2837], ["O", 0.6398, 0.5477, 0.4713], ["O", 0.0889, 0.485, 0.6842], ["Nb", 0.1313, 0.3699, 0.7684], ["O", 0.448, 0.9095, 0.6971], ["Nb", 0.7789, 0.109, 0.321], ["Si", 0.679, 0.0552, 0.0797], ["O", 0.3315, 0.1021, 0.7193], ["O", 0.302, 0.124, 0.0916], ["O", 0.271, 0.6518, 0.2683], ["Nb", 0.4349, 0.1466, 0.1586], ["O", 0.7885, 0.5376, 0.876], ["O", 0.0991, 0.9728, 0.5124], ["Nb", 0.5602, 0.6124, 0.5975], ["O", 0.4627, 0.1343, 0.5233], ["O", 0.2855, 0.2895, 0.5134], ["O", 0.9796, 0.0383, 0.6735], ["O", 0.7576, 0.9446, 0.0849], ["O", 0.7275, 0.1404, 0.172], ["Nb", 0.0892, 0.1565, 0.2893], ["Si", 0.8294, 0.348, 0.5858], ["Nb", 0.9229, 0.6099, 0.1788], ["O", 0.6853, 0.7194, 0.3418], ["O", 0.0406, 0.642, 0.5051], ["O", 0.2209, 0.6093, 0.0586], ["O", 0.5017, 0.285, 0.6598], ["O", 0.3099, 0.7821, 0.8084], ["O", 0.1221, 0.1807, 0.911], ["O", 0.8881, 0.4246, 0.4934], ["O", 0.09, 0.4236, 0.9117], ["O", 0.9315, 0.7833, 0.1478], ["O", 0.5641, 0.7489, 0.5313], ["Nb", 0.904, 0.3911, 0.336], ["Nb", 0.6144, 0.1959, 0.5764], ["Nb", 0.8934, 0.8774, 0.0333], ["O", 0.2137, 0.5097, 0.432], ["O", 0.7554, 0.8776, 0.5367], ["O", 0.7368, 0.9613, 0.3231], ["O", 0.9459, 0.4531, 0.1927], ["O", 0.1502, 0.0084, 0.311], ["O", 0.7724, 0.6287, 0.1251], ["O", 0.9943, 0.5974, 0.0387], ["Nb", 0.5377, 0.8385, 0.8125], ["Nb", 0.1203, 0.5768, 0.9413], ["O", 0.825, 0.5529, 0.327], ["O", 0.4148, 0.5563, 0.6134], ["Nb", 0.7221, 0.6399, 0.9756], ["O", 0.433, 0.1037, 0.3074], ["Si", 0.6949, 0.5854, 0.3535], ["O", 0.4951, 0.2902, 0.1323], ["O", 0.6705, 0.9144, 0.7862], ["O", 0.6871, 0.103, 0.9523], ["O", 0.4967, 0.6931, 0.742], ["O", 0.8841, 0.223, 0.5835]]}, "structure_after_r2scan": {"lattice_angstrom": [[11.768, -0.076, 0.42], [-0.076, 11.625, 0.409], [0.42, 0.409, 12.417]], "sites_fractional": [["Nb", 0.6781, 0.849, 0.4347], ["Nb", 0.1296, 0.6587, 0.3737], ["O", 0.3197, 0.9737, 0.4677], ["O", 0.4392, 0.9029, 0.9026], ["O", 0.9426, 0.0962, 0.3194], ["O", 0.6695, 0.537, 0.7067], ["O", 0.8293, 0.7582, 0.9596], ["Si", 0.201, 0.932, 0.4247], ["O", 0.6053, 0.7114, 0.9323], ["O", 0.2305, 0.4385, 0.199], ["Nb", 0.3517, 0.2385, 0.6172], ["O", 0.843, 0.399, 0.7068], ["O", 0.4069, 0.5721, 0.1425], ["O", 0.062, 0.2413, 0.7394], ["Nb", 0.7384, 0.0546, 0.8258], ["Nb", 0.1613, 0.0893, 0.0003], ["O", 0.282, 0.3358, 0.7154], ["O", 0.0074, 0.8143, 0.6601], ["O", 0.237, 0.9921, 0.9076], ["O", 0.7241, 0.3211, 0.5568], ["O", 0.8476, 0.17, 0.7765], ["Nb", 0.0392, 0.6554, 0.664], ["Si", 0.0719, 0.9363, 0.6382], ["O", 0.249, 0.5176, 0.834], ["Si", 0.9609, 0.1685, 0.6956], ["O", 0.2614, 0.2194, 0.2694], ["O", 0.8829, 0.6173, 0.6989], ["Si", 0.4435, 0.0311, 0.4351], ["O", 0.5354, 0.0706, 0.1165], ["O", 0.8509, 0.9696, 0.8796], ["O", 0.613, 0.501, 0.0576], ["O", 0.1892, 0.9269, 0.6968], ["O", 0.018, 0.9898, 0.0133], ["O", 0.0841, 0.1583, 0.1374], ["Nb", 0.3175, 0.9407, 0.7777], ["O", 0.5417, 0.9388, 0.4382], ["Nb", 0.5145, 0.4621, 0.1745], ["Si", 0.7945, 0.5191, 0.7496], ["O", 0.2044, 0.7957, 0.4101], ["O", 0.6601, 0.1111, 0.6829], ["O", 0.6876, 0.146, 0.4311], ["O", 0.067, 0.6647, 0.8323], ["Si", 0.2661, 0.5679, 0.1536], ["Nb", 0.2568, 0.3684, 0.3461], ["O", 0.8347, 0.2936, 0.3111], ["O", 0.2108, 0.6709, 0.6472], ["O", 0.403, 0.411, 0.3237], ["Nb", 0.3216, 0.6319, 0.7387], ["O", 0.6057, 0.5164, 0.2777], ["O", 0.0681, 0.2918, 0.3481], ["O", 0.9962, 0.6909, 0.3114], ["O", 0.6366, 0.533, 0.4804], ["O", 0.0783, 0.478, 0.7016], ["Nb", 0.1386, 0.3692, 0.7894], ["O", 0.4557, 0.9053, 0.6999], ["Nb", 0.7841, 0.1164, 0.308], ["Si", 0.6705, 0.0757, 0.0827], ["O", 0.331, 0.1028, 0.7048], ["O", 0.2994, 0.1042, 0.0873], ["O", 0.2213, 0.6596, 0.2377], ["Nb", 0.4069, 0.1546, 0.1765], ["O", 0.785, 0.5276, 0.8807], ["O", 0.0996, 0.9663, 0.5101], ["Nb", 0.5646, 0.5964, 0.6078], ["O", 0.4681, 0.1305, 0.5172], ["O", 0.2746, 0.2766, 0.4925], ["O", 0.9942, 0.0376, 0.682], ["O", 0.7465, 0.9579, 0.0846], ["O", 0.732, 0.1561, 0.1656], ["Nb", 0.099, 0.1459, 0.2789], ["Si", 0.852, 0.3505, 0.5873], ["Nb", 0.9111, 0.6319, 0.1912], ["O", 0.6954, 0.7146, 0.3484], ["O", 0.0473, 0.6399, 0.5175], ["O", 0.2249, 0.6043, 0.035], ["O", 0.5019, 0.2988, 0.6207], ["O", 0.3019, 0.7691, 0.8102], ["O", 0.1632, 0.2181, 0.9183], ["O", 0.9142, 0.4352, 0.4925], ["O", 0.0629, 0.4217, 0.9223], ["O", 0.9217, 0.7968, 0.1427], ["O", 0.59, 0.7412, 0.5488], ["Nb", 0.9373, 0.3972, 0.3447], ["Nb", 0.6191, 0.1971, 0.5666], ["Nb", 0.8833, 0.8942, 0.0252], ["O", 0.1728, 0.4989, 0.3994], ["O", 0.7811, 0.8802, 0.5193], ["O", 0.7431, 0.9644, 0.3134], ["O", 0.996, 0.4878, 0.2241], ["O", 0.1724, 0.0035, 0.3128], ["O", 0.7683, 0.6256, 0.1316], ["O", 0.986, 0.6074, 0.0519], ["Nb", 0.5324, 0.8218, 0.8177], ["Nb", 0.1019, 0.5729, 0.9477], ["O", 0.8179, 0.536, 0.3234], ["O", 0.4109, 0.553, 0.6202], ["Nb", 0.724, 0.6302, 0.9826], ["O", 0.4404, 0.092, 0.3138], ["Si", 0.6885, 0.5752, 0.3594], ["O", 0.4716, 0.3027, 0.1462], ["O", 0.6651, 0.9111, 0.7944], ["O", 0.6773, 0.1179, 0.9528], ["O", 0.4925, 0.6769, 0.7494], ["O", 0.9246, 0.2323, 0.5838]]}, "run_times": ["r²SCAN and HSE06 on the channel's crystal in our DFT code (8 atoms): 40 s on 16 vCPUs (AMD EPYC).", "melt and quench of the insulator on the channel with PET-MAD, 10 runs (228 atoms): 919 to 1,543 s each on 16 vCPUs (AMD EPYC).", "r²SCAN relaxation of the stack in our DFT code, 10 runs (228 atoms): 334 to 1,679 s each on 16 vCPUs (AMD EPYC, Intel Xeon).", "melt, quench and vibrations of the glass with PET-MAD, on its energy's gradient, 6 runs (104 atoms): 2,928 to 3,468 s each on 4 vCPUs (AMD EPYC, Intel Xeon).", "r²SCAN relaxation of the glass in our DFT code, 6 runs (104 atoms): 152 to 930 s each on 16 vCPUs (AMD EPYC, Intel Xeon).", "levels of the glass in our DFT code, once with HSE06 and twice with dielectric-dependent PBE0, 6 runs (104 atoms): 268 to 694 s each on 16 vCPUs (AMD EPYC, Intel Xeon)."]}